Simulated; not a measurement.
{"formula": "C11H12O4", "space_group": "P-1", "property": "effective masses", "method": {"name": "r²SCAN+rVV10 without spin–orbit coupling or phonons, as the bare bands' conductivity masses, averaged over each edge's carriers at 300 K", "program": "The DFT code and BoltzTraP2 26.3.1"}, "notes": ["A carrier's mass is the harmonic mean over directions.", "The distance to the next band is the least at one k-point, among the states within 0.1 eV of the edge.", "A density-of-states mass gives the effective density of states at 300 K, and can lie under the conductivity mass where a band isn't parabolic.", "Values are capped at 50 mₑ. A heavier mass is only rough, and the interpolation's noise can make it far too light.", "Coordinates of k are in the reciprocal axes of the conventional cell.", "The remaining notes are on the crystal's structure and ground state.", "In a crystal of molecules, the gap in r²SCAN+rVV10 was typically 35 to 45% narrower than by G₀W₀ in our tests."], "values": {"electron_mass_mₑ": 12, "electron_masses_by_direction_mₑ": {"at 20° from the normal to the ab plane": 6.0, "at 8° from [1−10]": 16, "at 21° from [11−1]": 39}, "electron_density_of_states_mass_mₑ": 9.5, "effective_density_of_conduction_states_at_300_K_per_cm3": 7.4e+20, "conduction_bottom_at": "Γ", "distance_to_the_next_conduction_band_eV": 0.0, "hole_mass_mₑ": 9.0, "hole_masses_by_direction_mₑ": {"at 3° from c": 3.8, "at 14° from a": 17, "at 10° from the normal to the ac plane": "over 50"}, "hole_density_of_states_mass_mₑ": 9.0, "effective_density_of_valence_states_at_300_K_per_cm3": 6.8e+20, "valence_top_at": "zone-boundary point k = (0, 0, 0.5)", "distance_to_the_next_valence_band_eV": 0.19}, "structure": {"cell": {"a": 6.976, "b": 8.749, "c": 9.176, "alpha": 110.34, "beta": 102.66, "gamma": 107.22}, "sites": [["C", "2i", 0.0458, 0.4438, 0.1997], ["C", "2i", 0.0623, 0.7967, 0.0875], ["C", "2i", 0.1168, 0.6753, 0.9586], ["C", "2i", 0.2107, 0.4527, 0.7101], ["C", "2i", 0.2307, 0.3271, 0.5632], ["C", "2i", 0.2651, 0.9421, 0.2315], ["C", "2i", 0.3186, 0.674, 0.9886], ["C", "2i", 0.3671, 0.5615, 0.8612], ["C", "2i", 0.3826, 0.8304, 0.6757], ["C", "2i", 0.3892, 0.0966, 0.2], ["C", "2i", 0.4403, 0.8805, 0.2798], ["H", "2i", 0.0303, 0.1436, 0.969], ["H", "2i", 0.0453, 0.2797, 0.8683], ["H", "2i", 0.1239, 0.1901, 0.5291], ["H", "2i", 0.1836, 0.3552, 0.4567], ["H", "2i", 0.2279, 0.9943, 0.3436], ["H", "2i", 0.2589, 0.8036, 0.7296], ["H", "2i", 0.3237, 0.1977, 0.22], ["H", "2i", 0.3446, 0.7106, 0.5639], ["H", "2i", 0.3965, 0.3413, 0.5908], ["H", "2i", 0.3843, 0.0463, 0.0714], ["H", "2i", 0.4107, 0.7977, 0.3446], ["H", "2i", 0.5271, 0.5645, 0.883], ["O", "2i", 0.0098, 0.4482, 0.6799], ["O", "2i", 0.2336, 0.4624, 0.2437], ["O", "2i", 0.3734, 0.9679, 0.6227], ["O", "2i", 0.4819, 0.7777, 0.1341]], "relaxed_in": "r²SCAN+rVV10", "starting_structure": "a measured one from the Crystallography Open Database"}, "ground_state": {"method": "r²SCAN+rVV10", "program": "dft", "energy_above_hull_meV_per_atom": 205, "magnetic_order": "none"}, "notes_on_the_results": {"notes": ["Holes, whose edge lies at the zone-boundary point k = (0, 0, 0.5): 3.81 mₑ at 3° from c, 17.4 at 14° from a and 70 at 10° from the normal to the ac plane, with a harmonic mean of 8.97. Their density-of-states mass, with all bands and valleys, is 9.03 mₑ. At the edge's own wavevector, the next band lies 0.47 eV lower. Among the states within 0.1 eV of the edge, that vertical distance falls to about 0.19 eV."], "on_the_method": {"known_error": "We have no test on crystals of molecules or on bands as narrow as its electrons' and holes', whose masses depend strongly on the functional, and whose real carriers often hop as small polarons."}}, "run_times": {"this_property": ["r²SCAN+rVV10 single point with band energies, 4 runs (54 atoms, 36 k-points): from 17 s (bands at 62 k-points) to 67 s (bands at 320 k-points) on 16 vCPUs (Intel Xeon), summing to 3.0 min.", "BoltzTraP2, band interpolation and Boltzmann transport (54 atoms, 4 bands, 333 irreducible k-points): 3 s on 4 vCPUs (Intel Xeon).", "Together these used 48 vCPU-minutes."]}}